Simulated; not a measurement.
{"title": "Re dissolved in hexagonal VN", "series": ["Guests in hexagonal VN, between the sites", "Guests in hexagonal VN, on the V site", "Re in conducting nitrides, between the sites", "Re in conducting nitrides, on a metal's site"], "method": "Plane-wave PAW DFT in our DFT code, in a neutral periodic cell of the ideal crystal, of fixed size, at 0 K, with no zero-point energy or spin–orbit coupling. The learned potential PET-OMat-S 1.0 proposed starting structures, and gives none of the values. r²SCAN relaxed them with quicker settings: a 2×2×2 k-mesh, a smearing of 0.2 eV, coarser grids, larger cores for a host's late metals, and plane waves that fade out around 390 eV. r²SCAN's energies are single points at those structures, on a 6×6×6 mesh (interpolated from a coarser one) with that cutoff at 510 eV and a search for lower electronic and magnetic states, and are extrapolated from a smearing of 0.1 eV to none. PBEsol, RPBE and optB86b-vdW gave single points on the coarse mesh, with spin only where r²SCAN has moments and with those structures stretched to each one's own lattice, and take r²SCAN's correction for the mesh.", "definitions": "A solution energy is that of putting one guest atom in the crystal, and is positive where that costs energy. The guest comes from hexagonal close-packed Re. A removed host atom goes to a reservoir at either of two limits. Each is where the host meets that pure element (body-centred cubic V; N₂ gas) or, if that comes first, where the other element's vacancies cost nothing. Each method has its own limits, which are named as in r²SCAN. These are outer bounds, which ignore antisites, the host's other compounds and any that the guest would form. A relaxation volume is by how much the defect would swell the crystal at a fixed shape (which the bulk modulus also assumes), from the cell's pressure. The strain energy is roughly what that swelling would take off the solution energy, and hasn't been taken off. A route's highest saddle includes the making of any vacancy, and so is its activation energy in equilibrium, along its easiest direction. Routes and sites that aren't listed aren't compared, and may be lower.", "known_errors": "These solution energies haven't been checked against measurements. Interstitials' barriers in compounds haven't been checked against measurements. In compounds, activation energies were on average 51% off the measured ones, and 9 of 10 were too high. That misses our mark for the values. In tests, a final mesh 1.6 times as dense moved 9 solution energies by 0.03 eV on average (0.9% of their size, and 0.06 eV at most). Cells of twice the size moved 15 solution energies by 0.05 eV on average (1.4% of their size, and 0.19 eV at most). VASP in our DFT code's place moved 9 solution energies by 0.01 eV on average (0.3% of their size, and 0.03 eV at most).", "doubts": ["Some of these results are doubtful; see the notes after them."], "host": {"name": "hexagonal VN", "structure": "WC type", "space_group": "P-6m2 (187)", "r²SCAN lattice constants, Å": [2.728, 2.728, 2.633], "r²SCAN bulk modulus, GPa": 359, "supercell": "128 sites, at least 10.53 Å from their images", "formation energy, eV per atom": {"r²SCAN": -1.35, "PBEsol": -1.38, "RPBE": -0.97, "optB86b-vdW": -1.37}, "r²SCAN mean Bader charges, e": {"V": 1.49, "N": -1.49}, "r²SCAN chemical potentials, in eV from the pure elements'": {"V-rich": {"V": 0.0, "N": -2.71}, "N-rich": {"V": -2.71, "N": 0.0}}}, "sites": {"on the V site": {"solution energy, eV": {"against pure V": {"r²SCAN": 2.19, "PBEsol": 2.06, "RPBE": 2.04, "optB86b-vdW": 2.1}, "V-rich": {"r²SCAN": 2.19, "PBEsol": 2.06, "RPBE": 2.04, "optB86b-vdW": 2.1}, "N-rich": {"r²SCAN": -0.52, "PBEsol": -0.69, "RPBE": 0.1, "optB86b-vdW": -0.63}}, "agreement": "r²SCAN, PBEsol, RPBE and optB86b-vdW put its value against pure V from 2.04 to 2.19 eV, a spread of 7% of r²SCAN's value.", "in r²SCAN": {"guest's nearest atoms' distances, Å": {"N": [2.07, 2.07, 2.07, 2.07, 2.07, 2.07], "V": [2.66, 2.66]}, "guest's Bader charge, e": 1.35, "guest's Bader volume, Å³": 11.5, "guest's moment, μB": 0.0, "relaxation volume, Å³": 2.5, "those distances in the perfect crystal, Å": {"N": [2.05, 2.05, 2.05, 2.05, 2.05, 2.05], "V": [2.63, 2.63]}, "guest's distance from the site, Å": 0.0, "largest move of a host atom, Å": 0.03, "strain energy of the fixed cell, eV": 0.01, "atoms around the guest (x y z from it, Å)": "N 1.38 -0.80 -1.32; N 1.38 -0.80 1.32; N 0.00 1.59 1.32; N -1.38 -0.80 -1.32; N 0.00 1.59 -1.32; N -1.38 -0.80 1.32; V 0.00 0.00 -2.66; V 0.00 0.00 2.66; V -1.37 2.37 0.00; V -2.74 0.00 0.00; V 1.37 -2.37 0.00; V -1.37 -2.37 0.00; V 2.74 0.00 0.00; V 1.37 2.37 0.00; N 0.00 -3.15 -1.32; N 2.73 1.58 -1.32; N 0.00 -3.15 1.32; N -2.73 1.58 -1.32; N -2.73 1.58 1.32; N 2.73 1.58 1.32"}}, "added, as an interstitial": {"solution energy, eV": {"r²SCAN": 11.73, "PBEsol": 11.61, "RPBE": 11.03, "optB86b-vdW": 11.36}, "agreement": "r²SCAN, PBEsol, RPBE and optB86b-vdW put it from 11.03 to 11.73 eV, a spread of 6% of r²SCAN's value.", "in r²SCAN": {"form": "The guest is on a site of V, 0.04 Å from its centre. An atom of V (2.9 Å from the guest) lies off the sites, 1.67 Å from an atom of N.", "guest's nearest atoms' distances, Å": {"N": [2.04, 2.08, 2.08, 2.09, 2.09, 2.1]}, "guest's Bader charge, e": 1.33, "guest's Bader volume, Å³": 12.0, "guest's moment, μB": 0.0, "relaxation volume, Å³": 21.8, "atoms around the guest (x y z from it, Å)": "N 0.00 1.14 1.69; N 1.38 -0.79 -1.34; N -1.38 -0.79 -1.34; N 1.40 -0.85 1.29; N -1.40 -0.85 1.29; N 0.00 1.62 -1.34; V 0.00 0.01 -2.67; V -1.37 -2.37 -0.03; V 1.37 -2.37 -0.03; V -2.75 -0.02 -0.03; V 2.75 -0.02 -0.03; V 0.00 -0.22 2.76; V 0.00 2.71 1.08; V -1.66 2.46 -0.19; V 1.66 2.46 -0.19; N 0.00 -3.17 1.28; N 0.00 -3.15 -1.35; N -2.78 1.57 1.29; N 2.78 1.57 1.29; N 2.80 1.52 -1.43; N -2.80 1.52 -1.43", "strain energy of the fixed cell, eV": 0.49}}}, "compared": {"V-rich": {"lowest of these sites": {"r²SCAN": "V site", "PBEsol": "V site", "RPBE": "V site", "optB86b-vdW": "V site"}, "each route's highest saddle over the guest on its lowest site, eV": {"as an interstitial": {"r²SCAN": 11.89, "PBEsol": 12.22, "RPBE": 11.26, "optB86b-vdW": 11.74}, "by V vacancies": {"r²SCAN": 7.36, "PBEsol": 7.33, "RPBE": 6.36, "optB86b-vdW": 7.17}}, "lowest of these routes": {"r²SCAN": "by V vacancies", "PBEsol": "by V vacancies", "RPBE": "by V vacancies", "optB86b-vdW": "by V vacancies"}}, "N-rich": {"lowest of these sites": {"r²SCAN": "V site", "PBEsol": "V site", "RPBE": "V site", "optB86b-vdW": "V site"}, "each route's highest saddle over the guest on its lowest site, eV": {"as an interstitial": {"r²SCAN": 14.6, "PBEsol": 14.98, "RPBE": 13.21, "optB86b-vdW": 14.47}, "by V vacancies": {"r²SCAN": 4.65, "PBEsol": 4.57, "RPBE": 4.42, "optB86b-vdW": 4.44}}, "lowest of these routes": {"r²SCAN": "by V vacancies", "PBEsol": "by V vacancies", "RPBE": "by V vacancies", "optB86b-vdW": "by V vacancies"}}}, "notes_on_the_results": {"doubts": ["The route as an interstitial has doubts, which its own record lists."]}, "run_times": ["r²SCAN relaxation of the perfect supercell, in our DFT code (128 atoms): 50 s on 16 vCPUs (AMD EPYC).", "r²SCAN single points at the full cutoff, on the fine mesh with a search for lower electronic states, and on the coarse mesh, in our DFT code (128 atoms): 379 s on 32 vCPUs (AMD EPYC).", "single points in PBEsol, RPBE, optB86b-vdW, in our DFT code (128 atoms): 97 s on 8 vCPUs (AMD EPYC).", "relaxations of a reference crystal or molecule in each functional, in our DFT code, 8 runs (1 to 2 atoms): 7 to 26 s each on 8 vCPUs (AMD EPYC).", "a search for single sites' forms with the learned potential PET-OMat-S 1.0, which only proposes structures (128 atoms): 46 s on 4 vCPUs (Intel Xeon).", "r²SCAN relaxations of one site, in our DFT code (128 atoms): 205 s on 8 vCPUs (AMD EPYC 9755).", "r²SCAN single points at the full cutoff, on the fine mesh with a search for lower electronic states, and on the coarse mesh, in our DFT code, 4 runs (128 to 129 atoms): 38 to 57 s each on one H100.", "single points in PBEsol, RPBE, optB86b-vdW, in our DFT code, 2 runs (128 to 129 atoms): 10 to 29 s each on one H100.", "a search for forms and paths with the learned potential PET-OMat-S 1.0, which only proposes structures (129 atoms): 2,155 s on 8 vCPUs (Intel Xeon).", "a stretch of the search for the lowest path, which is many r²SCAN relaxations and elastic bands, in our DFT code (129 atoms): 1,169 s on one H100."]}